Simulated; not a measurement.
{"formula": "LaAgPF", "space_group": "P4/nmm", "property": "orbital make-up of the electronic states", "method": {"name": "r²SCAN, with Löwdin's projections of the states", "program": "our DFT code", "known_error": "In our tests on 61 crystals, our DFT code and VASP agreed within 0.05 eV on a centre and 1 point on a share nine times in ten, but another choice of orbitals often changes a share by 10 to 60% of itself, and typically moves a centre by 0.1 eV, or by 0.3 for an early metal's d and 0.7 for a metal's p."}, "notes": ["Our DFT code projects the states on free atoms' orbitals, made orthogonal by Löwdin's method, and our own script averages over energy, so counts and shares are approximate.", "A shell's centre is the mean energy of the middle 80% of its filled states, over all its element's atoms, and its marks are the means around their 10% and 90% points. Its count includes its share of the bonds, so a formally empty shell has one too.", "What a shell has below the lowest energy that is counted, as in the 2s bands of N, O and F, is left out, so its count can be short.", "Energies are from the valence-band top, and states are counted down to −12 eV. A shell may have gaps between its marks, so its centre is a mean and needn't be a level. Weight in a distant band can pull a mark far out, and the centre too.", "The shares of the highest filled and the lowest empty state are means over any states that are degenerate with them. Those within 0.3 eV can differ, since a flatter band nearby can outweigh that state.", "The rest of the states lies in shells that aren't named, such as most elements' outer s, or in no orbital, as between the atoms. Most metals' empty p shells aren't projected on, so their neighbours' counts and shares take in part of that weight.", "The d shell of La is wide enough to take in part of the neighbours' states, so its weight in the filled states can be too high.", "The f shell of La is empty in the free atom, so its count is mixed in from other states, and its weight in the filled states depends much on the projection.", "r²SCAN puts the empty f levels of La too low, so their share of the lowest empty states can be too high.", "The remaining notes are on the crystal's structure and ground state.", "r²SCAN puts Cu's and Ag's filled d levels too high, so such a compound's gap is typically 0.6 to 1.1 eV too narrow, and can close."], "values": {"filled_shells": {"La 5d": {"electrons_per_atom": 1.6, "centre_eV": -4.11, "lower_mark_eV": -9.2, "upper_mark_eV": -1.1}, "La 4f": {"electrons_per_atom": 0.2, "centre_eV": -2.94, "lower_mark_eV": -7.4, "upper_mark_eV": -0.8}, "Ag 4d": {"electrons_per_atom": 9.8, "centre_eV": -4.94, "lower_mark_eV": -5.9, "upper_mark_eV": -3.1}, "P 3p": {"electrons_per_atom": 4.0, "centre_eV": -2.61, "lower_mark_eV": -5.5, "upper_mark_eV": -1.0}, "F 2p": {"electrons_per_atom": 5.5, "centre_eV": -7.1, "lower_mark_eV": -7.7, "upper_mark_eV": -6.4}}, "shares_within_0.3_eV_of_the_valence_band_top_percent": {"P 3p": 63, "Ag 4d": 12, "La 5d": 11, "La 4f": 10, "F 2p": 1, "the rest": 3}, "shares_within_0.3_eV_of_the_conduction_band_bottom_percent": {"La 5d": 68, "La 4f": 13, "P 3p": 7, "Ag 4d": 2, "the rest": 10}, "shares_of_the_highest_filled_state_percent": {"P 3p": 66, "Ag 4d": 12, "La 4f": 11, "La 5d": 7, "F 2p": 1, "the rest": 2}, "shares_of_the_lowest_empty_state_percent": {"La 5d": 79, "La 4f": 9, "the rest": 11}}, "structure": {"origin_choice": 2, "cell": {"a": 4.037, "c": 8.977}, "sites": [["La", "2c", 0.25, 0.25, 0.3208], ["Ag", "2a", 0.75, 0.25, 0], ["P", "2c", 0.25, 0.25, 0.8038], ["F", "2b", 0.75, 0.25, 0.5]], "relaxed_in": "r²SCAN", "starting_structure": "a calculated one from the Alexandria database"}, "ground_state": {"method": "r²SCAN", "program": "our DFT code", "energy_above_hull_meV_per_atom": 8, "magnetic_order": "none"}, "run_times": {"this_property": ["Our DFT code, r²SCAN single point with density of states (8 atoms, 196 k-points, 1,372-point k-mesh for the density of states): 10 s on 16 vCPUs (AMD EPYC)."]}}